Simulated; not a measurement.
{"formula": "Nd4O4Se3", "space_group": "Amm2", "property": "lattice thermal conductivity", "of": {"temperature_K": 300}, "method": {"name": "the phonons' Boltzmann equation with three-phonon, four-phonon and isotope scattering, and wave-like tunnelling between branches, on forces from r²SCAN", "program": "Our DFT code, phono3py 4.13 and FourPhonon 1.3, with our own scripts for the force constants", "known_error": "In our test of r²SCAN near 300 K on 44 crystals that are bonded in three dimensions, it lay typically 13% above single crystals' measured values and 50% above polycrystals', and one in ten was off by a factor of 2."}, "notes": ["The conductivity is a mean over directions, for the perfect lattice as it is at 0 K, whether or not that survives to this temperature.", "The force constants were fitted to the forces in 128 randomly displaced supercells, with Born charges found by perturbation theory in our DFT code with r²SCAN.", "The strongest bonds set the cubic forces' share, which says little of a loosely held atom.", "The carriers' medians are weighted by the heat that each mode carries, and that of the free path needn't be the product of the other two. These medians follow whichever modes still carry the heat, so more scattering can raise them.", "The carriers' speed along a direction is only its part that way, and the figures that name no direction are of the mean.", "Branches are counted from the lowest at each wavevector.", "The phonons' mesh has 910 wavevectors, and a listed mode's share of the heat is that of all its equivalent wavevectors together. The modes nearest Γ also stand for the longer waves that the mesh misses, so their shares, and those of the lowest frequencies, depend on the mesh.", "Tunnelling between branches is in the conductivity, and is left out of the shares of the heat and of the medians.", "The 4f levels of Nd, which scatter phonons and hold heat in a real crystal, are left out.", "An element's sites are numbered in the order in which the structure lists them.", "Wavevectors q are in the reciprocal axes of the conventional cell.", "Our tests of these vibrations against measurement had no crystal with a partly filled 4f shell in the core.", "The remaining notes are on the crystal's structure and ground state.", "Nd is calculated as trivalent, with its 4f electrons held in the core, so their moment and levels are left out. Its PAW file is pslibrary's, regenerated with an added f projector that was set by agreement with VASP.", "The gap in r²SCAN is typically 20 to 30% too narrow, by our tests."], "values": {"conductivity_W_per_m_K": 5.0, "conductivity_by_axis_W_per_m_K": {"a": 5.4, "b": 6.9, "c": 2.9}, "isotopically_pure_conductivity_W_per_m_K": 5.1, "conductivity_in_100_nm_grains_W_per_m_K": 3.6, "conductivity_by_axis_within_one_100_nm_grain_W_per_m_K": {"a": 3.9, "b": 5.3, "c": 1.7}, "frequency_below_which_heat_is_carried_in_100_nm_grains_cm-1": {"50%": 72, "90%": 343}, "percent_of_heat_by_the_lowest_three_branches_in_100_nm_grains": 51, "lattice_thermal_diffusivity_mm2_per_s": 2.8, "isochoric_heat_capacity_MJ_per_m3_K": 1.82, "heat_carriers": {"median_free_path_nm": 21, "median_speed_km_per_s": 2.3, "median_lifetime_ps": 10, "percent_of_heat_capacity_that_carries_half_the_heat": 2.3}, "heat_carriers_along_the_best_direction": {"median_speed_km_per_s": 1.6, "median_lifetime_ps": 8.2, "percent_of_heat_capacity_that_carries_half_the_heat": 3.2}, "heat_carriers_along_the_worst_direction": {"median_speed_km_per_s": 1.8, "median_lifetime_ps": 25, "percent_of_heat_capacity_that_carries_half_the_heat": 0.26}, "frequency_below_which_heat_is_carried_cm-1": {"50%": 54, "90%": 175}, "percent_of_heat_by_frequency_cm-1": {"0 to 50": 47, "50 to 100": 31, "100 to 150": 10, "150 to 200": 3, "200 to 250": 0, "250 to 300": 0, "300 to 350": 1, "350 to 400": 4, "over 400": 3}, "percent_of_heat_by_branch": {"1": 22, "2": 21, "3": 20, "4": 7, "5": 4, "6": 4, "7 to 33": 22}, "modes_that_carry_the_most_heat": [{"branch": 3, "at": "q = (0, 1/13, 0)", "equivalent_wavevectors": 2, "frequency_cm-1": 33, "speed_km_per_s": 5.1, "lifetime_ps": 53, "percent_of_heat": 2.5}, {"branch": 3, "at": "q = (0, 0, 1/5)", "equivalent_wavevectors": 2, "frequency_cm-1": 23, "speed_km_per_s": 4.4, "lifetime_ps": 95, "percent_of_heat": 2.5}, {"branch": 3, "at": "q = (1/7, 0, 0)", "equivalent_wavevectors": 2, "frequency_cm-1": 27, "speed_km_per_s": 4.7, "lifetime_ps": 62, "percent_of_heat": 2.1}, {"branch": 3, "at": "q = (1/7, 0, 1/5)", "equivalent_wavevectors": 4, "frequency_cm-1": 31, "speed_km_per_s": 4.1, "lifetime_ps": 39, "percent_of_heat": 1.7}, {"branch": 2, "at": "q = (1/7, 0, 0)", "equivalent_wavevectors": 2, "frequency_cm-1": 15, "speed_km_per_s": 2.7, "lifetime_ps": 140, "percent_of_heat": 1.6}, {"branch": 1, "at": "q = (1/7, 0, 1/5)", "equivalent_wavevectors": 4, "frequency_cm-1": 19, "speed_km_per_s": 2.6, "lifetime_ps": 85, "percent_of_heat": 1.5}, {"branch": 2, "at": "q = (1/7, 1/13, 0)", "equivalent_wavevectors": 4, "frequency_cm-1": 25, "speed_km_per_s": 2.8, "lifetime_ps": 67, "percent_of_heat": 1.5}, {"branch": 3, "at": "q = (1/7, 1/13, 0)", "equivalent_wavevectors": 4, "frequency_cm-1": 41, "speed_km_per_s": 4.3, "lifetime_ps": 27, "percent_of_heat": 1.4}], "heat_capacity_weighted_anharmonic_linewidth_percent_of_frequency": 1.4, "cubic_forces_at_classical_thermal_displacements_percent_of_harmonic": 17, "four_phonon_percent_of_heat_carrying_phonons_scattering": 6, "tunnelling_percent_of_conductivity": 4}, "structure": {"cell": {"a": 8.494, "b": 4.016, "c": 12.955}, "sites": [["Nd", "2a", 0, 0, 0], ["Nd", "2b", 0.5, 0, 0.017], ["Nd", "4c", 0.2367, 0, 0.6827], ["O", "2a", 0, 0, 0.5875], ["O", "2b", 0.5, 0, 0.6151], ["O", "4c", 0.244, 0, 0.087], ["Se", "2a", 0, 0, 0.3112], ["Se", "4c", 0.3541, 0, 0.3551]], "relaxed_in": "r²SCAN", "starting_structure": "a measured one from the Crystallography Open Database"}, "ground_state": {"method": "r²SCAN", "program": "our DFT code", "energy_above_hull_meV_per_atom": 0, "magnetic_order_without_4f_moments": "none"}, "notes_on_the_results": {"notes": ["The conductivity would be 6% higher without four-phonon scattering, and 2% lower in the relaxation-time approximation.", "Our own correction for the longest sound waves, which phono3py's mesh samples poorly, gives 9% of the conductivity.", "The grains' walls are taken to scatter every phonon. The conductivity in grains includes 0.20 W/(m K) of tunnelling, which was calculated again with the walls' scattering added to the modes' widths. The values by axis within one grain include tunnelling.", "Tunnelling isn't calculated again for the mean values without four-phonon scattering and with one isotope of each element, but is held at 0.20 W/(m K).", "By the fitted force constants, the lowest optical mode at Γ is 47 cm⁻¹, moving the atoms mostly along a, with 70% of its kinetic energy on Se (48% on Se2 and 22% on Se1) and 26% on Nd (15% on Nd1); and the lowest mode of the waves that double the cell, at the zone-boundary point q = (0, 0, 1), is 27 cm⁻¹, moving the atoms mostly along a, with 68% of its kinetic energy on Nd (33% on Nd3 and 25% on Nd1) and 25% on Se (17% on Se2). Under 40 cm⁻¹ the fit can be off by tens of cm⁻¹, and can hide a weak instability. A mode can be low because its atoms are heavy, so these shares needn't show which atom is held most loosely.", "A separate calculation of its harmonic spectrum, by frozen waves, found no imaginary mode at its own wavevectors."]}, "run_times": {"this_property": ["Drawing of randomly displaced supercells: 1 s on 4 vCPUs (AMD EPYC).", "Our DFT code, r²SCAN single point, 130 runs: from 11 s (55 atoms, 6 k-points) to 56 s (55 atoms, 24 k-points) on 16 vCPUs (AMD EPYC), summing to 60 min.", "Our DFT code, r²SCAN single point, 2 runs (33 atoms, 2×2×2 k-mesh): 22 to 23 s each on 4 vCPUs (AMD EPYC).", "Our DFT code, r²SCAN DFPT permittivity and Born charges with their ground state (11 atoms, 80 k-points, 2,240-point k-mesh for the field's response in a reduced basis): 12 min on 16 vCPUs (AMD EPYC).", "phono3py and FourPhonon, phonon Boltzmann transport with three-phonon scattering and randomly sampled four-phonon processes, after a fit of force constants to given forces (11 atoms, 910 three-phonon q-points): 5.3 min on 16 vCPUs (AMD EPYC).", "Together these used 21 vCPU-hours."]}}